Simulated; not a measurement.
{"material": "amorphous Si₆₇H₂₀C₁₃ at 2.402 g/cm³", "nominal_atomic_percent": {"C": 13.0, "H": 20.0, "Si": 67.0}, "how_its_cells_were_made": "Learned potentials (NEPs) cooled 6 melts of about 115 atoms (starting temperature 2800 to 3500 K) at 6.1 to 25 K/ps, at the stated density. Of several coolings of each, the amorphous one of lowest energy was annealed by the learned potential PET-MAD. The amorphous ones were 6 from NEP89. VASP, in r²SCAN+rVV10 without spin, then relaxed each glass's atoms at 0 K. Springs hindered gas molecules from forming while it was hot. The density is an input. So fast a quench leaves far more dangling bonds than a real film has, and the composition may really crystallise or unmix.", "caution": "Some of these results are doubtful; see the notes after them.", "remarks": ["Some of these results are doubtful; see the notes after them."], "cell": "Number 5 of 6. One cell's values scatter about the glass's.", "atoms_in_the_cell": {"C": 15, "H": 24, "Si": 79}, "structure": {"method": "A learned potential's quench, last relaxed in r²SCAN+rVV10 by our DFT code.", "cubic_cell_side_angstrom": 11.876, "positions_angstrom": {"C": [[9.21, 6.99, 2.3], [7.99, 5.04, 4.6], [9.44, 3.85, 2.18], [6.01, 7.36, 5.27], [6.15, 7.82, 3.88], [4.91, 4.41, 4.55], [6.88, 9.05, 3.53], [6.97, 2.62, 3.2], [6.39, 2.41, 6.1], [6.69, 5.37, 1.81], [4.84, 0.71, 4.86], [8.99, 7.93, 5.17], [2.93, 9.96, 4.63], [5.43, 10.17, 6.9], [5.05, 1.6, 6.07]], "H": [[4.71, 10.62, 6.23], [2.39, 0.4, 2.58], [4.23, 3.61, 4.29], [4.74, 5.19, 3.8], [6.42, 10.56, 6.64], [3.51, 7.37, 4.33], [3.19, 10.77, 3.96], [7.17, 1.67, 5.9], [4.73, 1.26, 3.94], [1.61, 11.75, 0.51], [5.66, 11.88, 4.73], [3.83, 1.78, 8.97], [2.52, 9.17, 4.0], [3.56, 11.05, 8.69], [3.84, 9.56, 5.06], [4.57, 4.81, 5.52], [6.97, 9.76, 4.37], [7.43, 11.55, 5.33], [5.36, 6.5, 5.32], [5.16, 0.89, 6.9], [3.92, 0.15, 4.99], [3.92, 2.08, 3.0], [5.0, 10.72, 2.35], [6.44, 1.67, 3.3]], "Si": [[3.71, 7.52, 9.83], [1.38, 9.22, 7.81], [6.15, 4.75, 10.5], [1.82, 5.81, 2.23], [6.59, 2.89, 7.9], [2.27, 6.55, 4.41], [5.52, 8.93, 10.09], [1.61, 10.46, 5.89], [7.74, 6.6, 5.67], [0.89, 3.16, 3.61], [0.4, 3.38, 7.76], [9.81, 4.74, 5.19], [9.62, 9.44, 6.11], [0.31, 2.68, 0.2], [0.95, 2.26, 9.85], [0.33, 0.37, 8.66], [4.19, 5.74, 11.23], [0.35, 5.65, 8.2], [5.66, 4.97, 8.24], [0.45, 9.53, 2.39], [5.03, 10.8, 8.63], [11.46, 10.01, 4.83], [1.74, 3.64, 5.74], [8.14, 6.04, 7.94], [3.42, 4.31, 8.01], [10.13, 10.22, 2.87], [5.48, 8.31, 6.85], [11.03, 10.93, 11.12], [2.01, 3.57, 1.59], [2.31, 8.91, 1.02], [9.1, 9.59, 11.48], [8.34, 5.36, 2.73], [3.22, 2.13, 10.29], [10.17, 3.13, 6.82], [4.09, 2.58, 1.63], [9.85, 1.53, 5.13], [10.09, 0.73, 9.65], [10.22, 3.89, 0.46], [10.52, 6.91, 5.53], [6.63, 3.68, 4.71], [9.22, 2.83, 10.53], [1.53, 0.8, 6.62], [0.25, 1.16, 4.63], [5.64, 6.78, 2.45], [3.37, 2.33, 6.68], [3.64, 6.99, 1.28], [10.92, 4.43, 3.22], [9.07, 7.37, 0.43], [8.8, 2.3, 3.07], [7.02, 6.31, 0.12], [5.67, 8.29, 0.47], [2.12, 5.86, 6.7], [7.07, 2.85, 11.51], [1.19, 10.34, 9.91], [8.73, 8.41, 3.4], [11.49, 0.58, 0.97], [8.66, 3.77, 8.46], [9.36, 0.36, 1.91], [6.36, 0.78, 9.0], [4.15, 0.82, 0.09], [7.09, 7.99, 8.62], [10.8, 9.05, 8.1], [8.72, 11.57, 6.07], [1.68, 8.07, 10.82], [6.24, 9.96, 2.0], [8.75, 9.58, 9.17], [10.37, 6.85, 7.82], [7.72, 11.17, 0.67], [8.36, 11.73, 8.39], [6.33, 0.7, 11.28], [11.26, 6.53, 2.26], [0.84, 5.95, 10.43], [2.65, 4.38, 10.26], [2.67, 10.92, 11.71], [6.29, 3.53, 1.69], [10.92, 6.05, 11.85], [3.25, 7.7, 7.59], [0.31, 7.78, 4.1], [0.97, 11.82, 2.77]]}}, "density": {"method": "It's an input.", "g_per_cm3": 2.4}, "pressure": {"method": "The static pressure at that density, in r²SCAN+rVV10 by our DFT code.", "known_error": "It was within 1.5 GPa of VASP's in 19 films. It depends on the quench, and isn't a prediction of a deposited film's stress.", "gpa": 3.8}, "thermal_conductivity": {"method": "Calculated by the harmonic theory of Allen and Feldman, in r²SCAN+rVV10 without spin, by our plane-wave PAW DFT code. That relaxed the cell's atoms again at its volume, to 0.003 eV/Å, and found its force constants by perturbation theory, at 500 eV and the k-point (¼, ¼, ¼). They were interpolated to 4×4×4 wavevectors. The long-ranged forces of the Born charges are left out in this cell, where the filled and empty levels at that k-point, which may be a defect's, lie within 0.5 eV, and the levels there are smeared by 0.05 eV. A mode's diffusivity sums its couplings to the others by the heat flux, and we gave that sum's delta function a Gaussian's standard deviation of 1.2 meV, which is four spacings of the lower half of the modes. The modes have Bose–Einstein statistics, and the structure is frozen at every temperature. Anharmonicity, the long free paths of sound waves, any electrons' heat and a film's interfaces are left out.", "known_error": "It failed its check, and can read far too low. For 17 films of silicon nitride, silicon and carbon at room temperature, it gave a median 0.7 of the measured value, and 0.4 to 1.0 for eight in ten. It told them apart no better than one constant does. Hydrogenated silicon came out at a third of the measured value, and a bulk diamond-like carbon at under a tenth. Three carbon films read 0.8 to 1.5 at room temperature, and 0.4 to 0.9 at 100 K.", "cautions": ["Some of these results are doubtful; see the notes after them."], "at_300_k_w_per_m_k": 0.647, "along_x_y_and_z_at_300_k_w_per_m_k": [0.626, 0.686, 0.63], "by_temperature_w_per_m_k": {"100 K": 0.366, "150 K": 0.492, "200 K": 0.569, "250 K": 0.617, "300 K": 0.647, "400 K": 0.682, "500 K": 0.699, "600 K": 0.71}, "notes_on_the_results": {"cautions": ["In this cell, halving or doubling the Gaussian changes the value at 100 K by 12%."]}}, "notes_on_the_results": {"caution": ["Some or all of this glass's cells have partly unmixed, into domains about as wide as a cell. So the values can depend on the cell's size, and needn't be a uniform glass's."], "remarks": ["The cells together hold free molecules, which a real film might lose: 1 C2H6."]}, "run_times": ["r²SCAN+rVV10 relaxation, perturbation theory and Allen–Feldman sums in our DFT code (118 atoms): 1,556 s on 16 vCPUs (AMD EPYC)."]}